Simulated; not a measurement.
{"formula": "Mg(IO3)2", "space_group": "P2_1", "property": "infrared spectrum", "method": {"name": "r²SCAN, from the harmonic vibrations at Γ and the Born charges", "program": "dft", "known_error": "In our tests of r²SCAN on 200 measured infrared and Raman lines of 41 crystals, half of the frequencies were within 1.6% and nine in ten within 7%, soft ones worst, but no intensity was compared with a measurement."}, "notes": ["By symmetry, the optical modes are 26A + 25B, seen in both Raman and infrared spectra.", "Only a few kinds of bond are examined in naming a mode's motion, so it may also stretch others.", "The lines are at their harmonic, transverse frequencies. Stability away from Γ wasn't calculated. Intensities are areas, averaged over directions and for a mole of the formula as it's written. A relative one has the largest as 100. Brackets give the direction of the field that is absorbed. Only the main shares of the kinetic energy are given.", "The values leave out spin–orbit coupling.", "The remaining notes are on the crystal's structure and ground state.", "The gap in r²SCAN is typically 20 to 30% too narrow, by our tests."], "caution": "Some of these results are doubtful; see the notes after them.", "values": {"infrared_active_lines": 51, "strongest_line_cm-1": 745, "its_intensity_km_per_mol": 1177, "total_intensity_km_per_mol": 4973, "highest_polar_longitudinal_frequency_cm-1": 864, "lines": [{"frequency_cm-1": 60, "symmetry": "A (∥ b)", "relative_intensity": 0, "raman_active": true, "kinetic_energy": "I 65%, O 34%", "motion": "shifts IO₃ groups"}, {"frequency_cm-1": 79, "symmetry": "B (⊥ b)", "relative_intensity": 0, "raman_active": true, "kinetic_energy": "O 48%, I 46%", "motion": "shifts IO₃ groups"}, {"frequency_cm-1": 87, "symmetry": "A (∥ b)", "relative_intensity": 0, "raman_active": true, "kinetic_energy": "I 62%, O 33%", "motion": "shifts IO₃ groups"}, {"frequency_cm-1": 97, "symmetry": "B (⊥ b)", "relative_intensity": 0, "raman_active": true, "kinetic_energy": "I 62%, O 28%", "motion": "shifts IO₃ groups"}, {"frequency_cm-1": 105, "symmetry": "A (∥ b)", "relative_intensity": 0, "raman_active": true, "kinetic_energy": "I 65%, O 33%", "motion": "shifts IO₃ groups"}, {"frequency_cm-1": 115, "symmetry": "B (⊥ b)", "relative_intensity": 0, "raman_active": true, "kinetic_energy": "I 75%, O 23%", "motion": "shifts IO₃ groups"}, {"frequency_cm-1": 119, "symmetry": "A (∥ b)", "relative_intensity": 0, "raman_active": true, "kinetic_energy": "I 64%, O 31%", "motion": "shifts IO₃ groups"}, {"frequency_cm-1": 132, "symmetry": "B (⊥ b)", "relative_intensity": 0, "raman_active": true, "kinetic_energy": "I 57%, O 39%", "motion": "shifts IO₃ groups"}, {"frequency_cm-1": 142, "symmetry": "A (∥ b)", "relative_intensity": 0, "raman_active": true, "kinetic_energy": "I 71%, O 29%", "motion": "shifts IO₃ groups"}, {"frequency_cm-1": 151, "symmetry": "A (∥ b)", "relative_intensity": 0, "raman_active": true, "kinetic_energy": "O 59%, I 41%", "motion": "turns IO₃ groups"}, {"frequency_cm-1": 154, "symmetry": "B (⊥ b)", "relative_intensity": 1, "raman_active": true, "kinetic_energy": "O 72%, I 27%", "motion": "turns IO₃ groups"}, {"frequency_cm-1": 159, "symmetry": "B (⊥ b)", "relative_intensity": 2, "raman_active": true, "kinetic_energy": "O 64%, I 35%", "motion": "turns IO₃ groups"}, {"frequency_cm-1": 169, "symmetry": "A (∥ b)", "relative_intensity": 0, "raman_active": true, "kinetic_energy": "O 88%", "motion": "turns IO₃ groups"}, {"frequency_cm-1": 179, "symmetry": "B (⊥ b)", "relative_intensity": 0, "raman_active": true, "kinetic_energy": "O 85%", "motion": "turns IO₃ groups"}, {"frequency_cm-1": 180, "symmetry": "A (∥ b)", "relative_intensity": 1, "raman_active": true, "kinetic_energy": "O 95%", "motion": "turns IO₃ groups"}, {"frequency_cm-1": 195, "symmetry": "A (∥ b)", "relative_intensity": 0, "raman_active": true, "kinetic_energy": "O 74%, I 23%", "motion": "turns IO₃ groups"}, {"frequency_cm-1": 223, "symmetry": "B (⊥ b)", "relative_intensity": 0, "raman_active": true, "kinetic_energy": "O 91%", "motion": "turns IO₃ groups"}, {"frequency_cm-1": 225, "symmetry": "B (⊥ b)", "relative_intensity": 0, "raman_active": true, "kinetic_energy": "O 86%", "motion": "turns IO₃ groups"}, {"frequency_cm-1": 234, "symmetry": "B (⊥ b)", "relative_intensity": 2, "raman_active": true, "kinetic_energy": "O 85%", "motion": "turns IO₃ groups"}, {"frequency_cm-1": 247, "symmetry": "A (∥ b)", "relative_intensity": 0, "raman_active": true, "kinetic_energy": "O 88%", "motion": "turns IO₃ groups"}, {"frequency_cm-1": 250, "symmetry": "A (∥ b)", "relative_intensity": 2, "raman_active": true, "kinetic_energy": "Mg 48%, O 45%"}, {"frequency_cm-1": 264, "symmetry": "A (∥ b)", "relative_intensity": 0, "raman_active": true, "kinetic_energy": "O 64%, Mg 26%"}, {"frequency_cm-1": 275, "symmetry": "B (⊥ b)", "relative_intensity": 1, "raman_active": true, "kinetic_energy": "Mg 65%, O 30%"}, {"frequency_cm-1": 282, "symmetry": "A (∥ b)", "relative_intensity": 0, "raman_active": true, "kinetic_energy": "Mg 52%, O 45%"}, {"frequency_cm-1": 308, "symmetry": "A (∥ b)", "relative_intensity": 0, "raman_active": true, "kinetic_energy": "Mg 53%, O 45%"}, {"frequency_cm-1": 310, "symmetry": "B (⊥ b)", "relative_intensity": 30, "raman_active": true, "kinetic_energy": "Mg 59%, O 35%"}, {"frequency_cm-1": 315, "symmetry": "B (⊥ b)", "relative_intensity": 36, "raman_active": true, "kinetic_energy": "O 60%, Mg 34%", "motion": "bends IO₃ groups"}, {"frequency_cm-1": 330, "symmetry": "A (∥ b)", "relative_intensity": 15, "raman_active": true, "kinetic_energy": "O 87%", "motion": "bends IO₃ groups"}, {"frequency_cm-1": 337, "symmetry": "B (⊥ b)", "relative_intensity": 8, "raman_active": true, "kinetic_energy": "O 71%, Mg 19%", "motion": "bends IO₃ groups"}, {"frequency_cm-1": 339, "symmetry": "B (⊥ b)", "relative_intensity": 15, "raman_active": true, "kinetic_energy": "O 69%, Mg 22%", "motion": "bends IO₃ groups"}, {"frequency_cm-1": 356, "symmetry": "A (∥ b)", "relative_intensity": 0, "raman_active": true, "kinetic_energy": "O 92%", "motion": "bends IO₃ groups"}, {"frequency_cm-1": 364, "symmetry": "A (∥ b)", "relative_intensity": 5, "raman_active": true, "kinetic_energy": "O 83%", "motion": "bends IO₃ groups"}, {"frequency_cm-1": 367, "symmetry": "B (⊥ b)", "relative_intensity": 4, "raman_active": true, "kinetic_energy": "O 86%", "motion": "bends IO₃ groups"}, {"frequency_cm-1": 398, "symmetry": "B (⊥ b)", "relative_intensity": 13, "raman_active": true, "kinetic_energy": "O 78%, Mg 17%", "motion": "bends IO₃ groups"}, {"frequency_cm-1": 402, "symmetry": "A (∥ b)", "relative_intensity": 8, "raman_active": true, "kinetic_energy": "O 76%, Mg 21%", "motion": "bends IO₃ groups"}, {"frequency_cm-1": 430, "symmetry": "A (∥ b)", "relative_intensity": 26, "raman_active": true, "kinetic_energy": "O 81%", "motion": "bends IO₃ groups"}, {"frequency_cm-1": 433, "symmetry": "B (⊥ b)", "relative_intensity": 9, "raman_active": true, "kinetic_energy": "O 78%, Mg 16%", "motion": "bends IO₃ groups"}, {"frequency_cm-1": 447, "symmetry": "A (∥ b)", "relative_intensity": 0, "raman_active": true, "kinetic_energy": "O 55%, Mg 38%", "motion": "stretches Mg–O"}, {"frequency_cm-1": 459, "symmetry": "B (⊥ b)", "relative_intensity": 0, "raman_active": true, "kinetic_energy": "O 79%", "motion": "bends IO₃ groups"}, {"frequency_cm-1": 729, "symmetry": "B (⊥ b)", "relative_intensity": 0, "raman_active": true, "kinetic_energy": "O 89%", "motion": "stretches I–O antisymmetrically"}, {"frequency_cm-1": 743, "symmetry": "A (∥ b)", "relative_intensity": 0, "raman_active": true, "kinetic_energy": "O 88%", "motion": "stretches I–O antisymmetrically"}, {"frequency_cm-1": 745, "symmetry": "B (⊥ b)", "relative_intensity": 100, "raman_active": true, "kinetic_energy": "O 88%", "motion": "stretches I–O antisymmetrically"}, {"frequency_cm-1": 753, "symmetry": "A (∥ b)", "relative_intensity": 3, "raman_active": true, "kinetic_energy": "O 88%", "motion": "stretches I–O antisymmetrically"}, {"frequency_cm-1": 759, "symmetry": "B (⊥ b)", "relative_intensity": 94, "raman_active": true, "kinetic_energy": "O 89%", "motion": "stretches I–O antisymmetrically"}, {"frequency_cm-1": 760, "symmetry": "A (∥ b)", "relative_intensity": 0, "raman_active": true, "kinetic_energy": "O 89%", "motion": "stretches I–O"}, {"frequency_cm-1": 774, "symmetry": "A (∥ b)", "relative_intensity": 0, "raman_active": true, "kinetic_energy": "O 89%", "motion": "stretches I–O antisymmetrically"}, {"frequency_cm-1": 800, "symmetry": "A (∥ b)", "relative_intensity": 32, "raman_active": true, "kinetic_energy": "O 94%", "motion": "stretches I–O"}, {"frequency_cm-1": 802, "symmetry": "B (⊥ b)", "relative_intensity": 4, "raman_active": true, "kinetic_energy": "O 92%", "motion": "stretches I–O"}, {"frequency_cm-1": 816, "symmetry": "B (⊥ b)", "relative_intensity": 0, "raman_active": true, "kinetic_energy": "O 92%", "motion": "stretches I–O symmetrically"}, {"frequency_cm-1": 820, "symmetry": "A (∥ b)", "relative_intensity": 0, "raman_active": true, "kinetic_energy": "O 91%", "motion": "stretches I–O"}, {"frequency_cm-1": 853, "symmetry": "B (⊥ b)", "relative_intensity": 3, "raman_active": true, "kinetic_energy": "O 90%", "motion": "stretches I–O"}]}, "structure": {"cell": {"a": 5.506, "b": 5.161, "c": 9.457, "beta": 90.33}, "sites": [["Mg", "2a", 0.2325, 0, 0.2455], ["I", "2a", 0.2622, 0.5734, 0.5669], ["I", "2a", 0.2697, 0.0924, 0.8994], ["O", "2a", 0.0127, 0.2331, 0.3731], ["O", "2a", 0.089, 0.2875, 0.7786], ["O", "2a", 0.1567, 0.2143, 0.0662], ["O", "2a", 0.3322, 0.7843, 0.4195], ["O", "2a", 0.4494, 0.7764, 0.1073], ["O", "2a", 0.4712, 0.7216, 0.6925]], "relaxed_in": "r²SCAN", "starting_structure": "a calculated one from the Materials Project"}, "ground_state": {"method": "r²SCAN", "program": "dft", "energy_above_hull_meV_per_atom": 0, "magnetic_order": "none"}, "notes_on_the_results": {"notes": ["The second strongest line, at 759 cm⁻¹, is 94% as strong as the strongest, so a small error could make them change places.", "The Born charges, as means over directions and each element's atoms, are 2.47 for Mg, 3.63 for I and −1.62 for O. A line's dipole needn't follow from the mean Born charges, since their principal values run from 1.91 to 2.76 for Mg, from 2.91 to 4.27 for I and from −3.04 to −0.80 for O.", "The remaining notes are on the crystal's structure and ground state.", "Only estimates put some other structures of this formula higher, so one may still be lower. They rest on stored DFT results in the DFT code's r²SCAN+rVV10, shifted by a fit to the scale of the DFT code's r²SCAN. Only the shift depends on structures that a learned potential relaxed."]}, "run_times": {"this_property": ["r²SCAN DFPT Γ-point phonons, permittivity and Born charges with their ground state (18 atoms, 36 k-points, further k-points of its own for the field's response): 46 s on 16 vCPUs (AMD EPYC)."]}}